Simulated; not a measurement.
{"formula": "Cs2ReF6", "space_group": "P-3m1", "property": "band gap and magnetic moments under pressure", "method": {"name": "r²SCAN, from cells of slightly less and more volume with the shape and atoms relaxed, at 0 K", "program": "dft", "known_error": "In our tests of r²SCAN on nine mostly stiff crystals without moments, the gap's dE/d ln V was on average 1.0 eV from the measured one and its dE/dP 7 meV per GPa, though a soft crystal's error per GPa can be many times that, and those tests say nothing of a magnet's slopes."}, "notes": ["The slopes leave out spin–orbit coupling, which can change them.", "The remaining notes are on the crystal's structure and ground state.", "With spin–orbit coupling a gap in r²SCAN is usually too narrow, so it needn't be nearer the real one than the gap without.", "The magnetic orders were compared without spin–orbit coupling, which is strong on Re, and can change which is lowest.", "r²SCAN can choose the wrong magnetic order, or give one to a crystal that really has none."], "caution": "Some of these results are doubtful; see the notes after them.", "structure": {"cell": {"a": 6.298, "c": 4.961}, "sites": [["Cs", "2d", "1/3", "2/3", 0.2969], ["Re", "1a", 0, 0, 0], ["F", "6i", 0.1511, 0.8489, 0.7841]], "relaxed_in": "r²SCAN", "starting_structure": "a calculated one from the Materials Project"}, "values": {"gap_slope_with_pressure_meV_per_GPa": -14.4, "gap_slope_with_log_volume_eV": 0.36, "least_direct_gap_slope_with_log_volume_eV": 0.29, "log_moment_slope_with_log_volume": 0.01, "hydrostatic_bulk_modulus_GPa": 25.1}, "ground_state": {"method": "r²SCAN", "program": "dft", "energy_above_hull_meV_per_atom": 0, "band_gap_eV": 2.69, "band_gap_with_spin_orbit_eV": 2.34, "magnetic_order": "antiferromagnetic"}, "notes_on_the_results": {"notes": ["With 2% less and more volume (steps of 0.02 in ln V), and the shape and atoms relaxed, in the same magnetic order, the pressure changes by +0.54 and −0.46 GPa, which is a bulk modulus of 25.1 GPa. Each 1% of volume changes a by 0.24% and c by 0.53%.", "The r²SCAN gap changes by −8 meV when squeezed and by +7 meV when stretched, so dE/d ln V is 0.36 eV and dE/dP is −14.4 meV per GPa.", "The least direct gap changes by −6 meV when squeezed and by +6 meV when stretched, so its dE/d ln V is 0.29 eV and its dE/dP is −11.6 meV per GPa.", "The integral of the spin density's size, which is 0.34 μB per atom, changes by −0.01% when squeezed and by +0.01% when stretched, so d ln m/d ln V is 0.01.", "A slope of under 1 eV in the volume is within the method's error, so even its sign is unsure.", "The remaining notes are on the crystal's structure and ground state.", "Without a U, the gap in r²SCAN of a compound with moments on an open d shell can be several times too narrow."]}, "run_times": {"this_property": ["r²SCAN relaxation in a fixed cell, 7 runs (18 atoms, 144 k-points, spin-polarised): from 15 s (1 step) to 55 s (4 steps) on 16 vCPUs (Intel Xeon), summing to 3.9 min.", "r²SCAN single point with band energies, 3 runs (18 atoms, 144 k-points, bands at 42 k-points, spin-polarised): 19 to 28 s each on 16 vCPUs (Intel Xeon), summing to 74 s.", "Together these used 82 vCPU-minutes."]}}